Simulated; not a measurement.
{"formula": "Ca3Th2ZrN6", "space_group": "C2/m", "property": "relaxed structure and formation energy", "method": {"name": "r²SCAN", "program": "our DFT code", "known_error": "On compounds other than oxides and halides in our tests, it missed measured formation enthalpies by 0.06 eV per atom and volumes by 1.6% on average. Its competing phases and elements may have used any of our builds. Put on one zero, their energies agreed within 0.13 meV per atom in nine of ten, but about one magnetic run in fifty ended in another state."}, "notes": ["A learned potential took the relaxation's first steps, and DFT finished it. No distortion of lower symmetry was looked for, except any that an order of spins or orbitals brings, so the crystal may be unstable against one.", "The values with spin–orbit coupling rest on a further run, with no atom moved. All the others leave it out. In our tests on ThN and ThTe, the coupling raised the formation energy by 0.01 eV per atom in our DFT code, but by 0.06 and 0.03 in VASP.", "The hull is built from a list of measured and predicted phases of these elements, in the same method. Most of those were relaxed by a learned potential and then loosely by DFT, which in a few left the potential's cell as it was.", "In our tests the cohesive energies of 22 transition metals missed by 0.4 eV per atom on average, and a compound carries its elements' errors in proportion.", "In our tests the cohesive energies of Th to Cm missed by up to 1 eV per atom.", "A label such as Ca1 counts that element's sites, in the structure's order.", "The formation energy is relative to fcc Ca, fcc Th, ω-Zr (lower in r²SCAN than its usual form) and N₂ molecules.", "Our list of phases has no other structure of this formula, so none was compared.", "Thorium has no stable isotope, so this crystal is radioactive.", "The gap in r²SCAN is typically 20 to 30% too narrow, by our tests.", "With spin–orbit coupling a gap in r²SCAN is usually too narrow, so it needn't be nearer the real one than the gap without."], "structure": {"cell": {"a": 15.474, "b": 3.536, "c": 7.048, "beta": 102.35}, "sites": [["Ca", "2a", 0, 0, 0], ["Ca", "4i", 0.3429, 0, 0.6709], ["Th", "4i", 0.3361, 0, 0.1777], ["Zr", "2c", 0, 0, 0.5], ["N", "4i", 0.1479, 0, 0.5784], ["N", "4i", 0.1695, 0, 0.0678], ["N", "4i", 0.4959, 0, 0.2777]], "relaxed_in": "r²SCAN", "before_relaxation": {"source": "a calculated one from the Alexandria database", "space_group": "C2/m", "cell": {"a": 15.536, "b": 3.551, "c": 7.075, "beta": 102.4}, "sites": [["Ca", "2a", 0, 0, 0], ["Ca", "4i", 0.3426, 0, 0.6705], ["Th", "4i", 0.3361, 0, 0.1772], ["Zr", "2c", 0, 0, 0.5], ["N", "4i", 0.1486, 0, 0.5798], ["N", "4i", 0.1701, 0, 0.0667], ["N", "4i", 0.496, 0, 0.2767]]}}, "values": {"formation_energy_eV_per_atom": -1.637, "energy_above_hull_meV_per_atom": 47, "cohesive_energy_eV_per_atom": 6.02, "band_gap_eV": 1.31, "gap_is_direct": false, "least_direct_gap_eV": 1.48, "density_g_per_cm3": 6.7, "volume_Å3_per_atom": 15.7, "magnetic_order": "none", "formation_energy_with_spin_orbit_eV_per_atom": -1.639, "band_gap_with_spin_orbit_eV": 1.04, "least_direct_gap_with_spin_orbit_eV": 1.22, "dimensions_of_bonding": 3, "is_polar": false, "nearest_neighbours_Å": {"Zr–N": 2.24, "Th–N": 2.42, "Ca–N": 2.44}, "neighbours": {"Ca1": "6 N (2 at 2.56 and 4 at 2.65 Å) [CaN₆ octahedron, angles 84 to 96°]", "Ca2": "6 N (5 at 2.44 to 2.59 and 1 at 2.95 Å) [CaN₆ octahedron, uneven bonds, angles 84 to 97°]", "Th": "6 N at 2.42 to 2.53 Å, 6 Ca at 3.45 to 3.63 Å, 2 Zr at 3.50 Å and 4 Th (2 at 3.54 and 2 at 3.69 Å) [ThN₆ octahedron, angles 81 to 99°]", "Zr": "6 N (2 at 2.24 and 4 at 2.35 Å), 6 Ca (4 at 3.43 and 2 at 3.52 Å), 4 Th at 3.50 Å and 2 Zr at 3.54 Å [ZrN₆ octahedron, angles 83 to 97°]", "N1": "1 Zr at 2.24 Å, 2 Th at 2.44 Å and 3 Ca (2 at 2.52 and 1 at 2.95 Å)", "N2": "3 Th (2 at 2.46 and 1 at 2.53 Å) and 3 Ca (1 at 2.56 and 2 at 2.59 Å)", "N3": "2 Zr at 2.35 Å, 1 Th at 2.42 Å and 3 Ca (1 at 2.44 and 2 at 2.65 Å)"}, "shortest_distances_of_other_pairs_Å": {"Ca–Ca": 3.46}, "lowest_mixture_of_other_formulas": [{"formula": "CaThN2", "space_group": "I4_1/amd", "share_of_atoms": 0.667, "formation_energy_eV_per_atom": -1.642, "structure_is_from": "OQMD"}, {"formula": "CaZrN2", "space_group": "R-3m", "share_of_atoms": 0.333, "formation_energy_eV_per_atom": -1.767, "structure_is_from": "the Materials Project"}], "energy_above_that_mixture_meV_per_atom": 47}, "notes_on_the_results": {"notes": ["Through its 6 N, Ca1 shares edges with 6 Ca, 4 Th and 2 Zr, and corners with 2 Th and 4 Zr. Through its 6 N, Ca2 shares edges with 6 Ca, 4 Th and 2 Zr, and corners with 5 Th and 1 Zr. Through its 6 N, Th shares edges with 6 Ca, 4 Th and 2 Zr, and corners with 6 Ca. Through its 6 N, Zr shares edges with 6 Ca, 4 Th and 2 Zr, and corners with 6 Ca.", "No moments survive from a start with parallel spins.", "The band gap is indirect, from the zone-boundary point k = (0.5, 0.5, 0) to the zone-boundary point k = (1, 0, 0). The least direct gap lies at the zone-boundary point k = (0.5, 0.5, 0). Here k is in the reciprocal axes of the conventional cell."]}, "run_times": {"relaxation_and_ground_state": ["The learned potential PET-MAD, first guess at the structure, which DFT may not use (12 atoms): 11 s on 4 vCPUs (AMD EPYC).", "Our DFT code, r²SCAN single point, 3 runs (12 atoms): from 11 s (36 k-points) to 28 s (240 k-points) on 4 vCPUs (Intel Xeon), summing to 59 s.", "Our DFT code, r²SCAN relaxation (12 atoms, 60 k-points, 6 steps): 23 s on 4 vCPUs (Intel Xeon).", "Our DFT code, r²SCAN single point with band energies (12 atoms, 60 k-points, bands at 102 k-points): 11 s on 16 vCPUs (Intel Xeon).", "Our DFT code, r²SCAN single point with band energies (12 atoms, 60 k-points, bands at 34 k-points): 19 s on 4 vCPUs (Intel Xeon).", "Our DFT code, r²SCAN+SOC single point with band energies, 2 runs (12 atoms, 36 k-points): 9 s (bands at 11 k-points) and 15 s (with a search for the band edges over many further k-points) on 16 vCPUs (Intel Xeon).", "Together these used 17 vCPU-minutes."]}}